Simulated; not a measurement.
{"formula": "C16H15N2O3P", "space_group": "P-1", "property": "electric field gradients and quadrupole couplings", "method": {"name": "r²SCAN+rVV10", "program": "dft", "known_error": "In our tests on 74 crystals, 83 quadrupole couplings of various elements lay typically 10% from the measured ones, and within 25% four times in five, though small ones can be far off."}, "notes": ["The gradients are for atoms at rest. Vzz is the tensor's principal value of largest size. A coupling is the size of eQVzz/h, for the isotope's tabulated quadrupole moment Q (Stone, IAEA, INDC(NDS)-0833, 2021). A site's number counts its element's sites in the structure's order.", "Our tests had no ²H, and no ¹⁴N in a molecule. Where water or a CH₃, NH₃ or NH₄ group turns, a measured coupling is an average, and can be far smaller.", "The remaining notes are on the crystal's structure and ground state.", "In a crystal of molecules, the gap in r²SCAN+rVV10 was typically 35 to 45% narrower than by G₀W₀ in our tests."], "caution": "Some of these results are doubtful; see the notes after them.", "values": {"sites": {"C1": {"Vzz_1e21_V_per_m2": 3.11, "asymmetry": 0.04}, "C2": {"Vzz_1e21_V_per_m2": -3.42, "asymmetry": 0.93}, "C3": {"Vzz_1e21_V_per_m2": 2.95, "asymmetry": 0.14}, "C4": {"Vzz_1e21_V_per_m2": 3.83, "asymmetry": 0.19}, "C5": {"Vzz_1e21_V_per_m2": 2.94, "asymmetry": 0.11}, "C6": {"Vzz_1e21_V_per_m2": 3.13, "asymmetry": 0.13}, "C7": {"Vzz_1e21_V_per_m2": 3.08, "asymmetry": 0.12}, "C8": {"Vzz_1e21_V_per_m2": 3.0, "asymmetry": 0.16}, "C9": {"Vzz_1e21_V_per_m2": -3.71, "asymmetry": 0.85}, "C10": {"Vzz_1e21_V_per_m2": 2.82, "asymmetry": 0.04}, "C11": {"Vzz_1e21_V_per_m2": 2.99, "asymmetry": 0.16}, "C12": {"Vzz_1e21_V_per_m2": 3.0, "asymmetry": 0.47}, "C13": {"Vzz_1e21_V_per_m2": 3.12, "asymmetry": 0.07}, "C14": {"Vzz_1e21_V_per_m2": 3.31, "asymmetry": 0.6}, "C15": {"Vzz_1e21_V_per_m2": 2.93, "asymmetry": 0.14}, "C16": {"Vzz_1e21_V_per_m2": 3.03, "asymmetry": 0.52}, "H1": {"Vzz_1e21_V_per_m2": 2.7, "asymmetry": 0.07, "isotope": "2H", "quadrupole_coupling_size_MHz": 0.186, "highest_NQR_line_MHz": 0.143}, "H2": {"Vzz_1e21_V_per_m2": 2.85, "asymmetry": 0.07, "isotope": "2H", "quadrupole_coupling_size_MHz": 0.197, "highest_NQR_line_MHz": 0.151}, "H3": {"Vzz_1e21_V_per_m2": 2.83, "asymmetry": 0.06, "isotope": "2H", "quadrupole_coupling_size_MHz": 0.195, "highest_NQR_line_MHz": 0.15}, "H4": {"Vzz_1e21_V_per_m2": 2.86, "asymmetry": 0.07, "isotope": "2H", "quadrupole_coupling_size_MHz": 0.197, "highest_NQR_line_MHz": 0.151}, "H5": {"Vzz_1e21_V_per_m2": 2.91, "asymmetry": 0.05, "isotope": "2H", "quadrupole_coupling_size_MHz": 0.201, "highest_NQR_line_MHz": 0.153}, "H6": {"Vzz_1e21_V_per_m2": 2.87, "asymmetry": 0.07, "isotope": "2H", "quadrupole_coupling_size_MHz": 0.198, "highest_NQR_line_MHz": 0.152}, "H7": {"Vzz_1e21_V_per_m2": 2.88, "asymmetry": 0.05, "isotope": "2H", "quadrupole_coupling_size_MHz": 0.199, "highest_NQR_line_MHz": 0.152}, "H8": {"Vzz_1e21_V_per_m2": 1.37, "asymmetry": 0.25, "isotope": "2H", "quadrupole_coupling_size_MHz": 0.095, "highest_NQR_line_MHz": 0.077}, "H9": {"Vzz_1e21_V_per_m2": 2.61, "asymmetry": 0.06, "isotope": "2H", "quadrupole_coupling_size_MHz": 0.181, "highest_NQR_line_MHz": 0.138}, "H10": {"Vzz_1e21_V_per_m2": 2.89, "asymmetry": 0.05, "isotope": "2H", "quadrupole_coupling_size_MHz": 0.2, "highest_NQR_line_MHz": 0.152}, "H11": {"Vzz_1e21_V_per_m2": 2.68, "asymmetry": 0.07, "isotope": "2H", "quadrupole_coupling_size_MHz": 0.186, "highest_NQR_line_MHz": 0.142}, "H12": {"Vzz_1e21_V_per_m2": 2.78, "asymmetry": 0.08, "isotope": "2H", "quadrupole_coupling_size_MHz": 0.192, "highest_NQR_line_MHz": 0.148}, "H13": {"Vzz_1e21_V_per_m2": 2.08, "asymmetry": 0.16, "isotope": "2H", "quadrupole_coupling_size_MHz": 0.144, "highest_NQR_line_MHz": 0.114}, "H14": {"Vzz_1e21_V_per_m2": 2.88, "asymmetry": 0.04, "isotope": "2H", "quadrupole_coupling_size_MHz": 0.199, "highest_NQR_line_MHz": 0.151}, "H15": {"Vzz_1e21_V_per_m2": 2.77, "asymmetry": 0.07, "isotope": "2H", "quadrupole_coupling_size_MHz": 0.191, "highest_NQR_line_MHz": 0.147}, "P": {"Vzz_1e21_V_per_m2": 3.71, "asymmetry": 0.32}, "O1": {"Vzz_1e21_V_per_m2": 7.77, "asymmetry": 0.22, "isotope": "17O", "quadrupole_coupling_size_MHz": 4.81, "highest_NQR_line_MHz": 1.43}, "O2": {"Vzz_1e21_V_per_m2": 7.24, "asymmetry": 0.27, "isotope": "17O", "quadrupole_coupling_size_MHz": 4.48, "highest_NQR_line_MHz": 1.32}, "O3": {"Vzz_1e21_V_per_m2": 10.8, "asymmetry": 0.72, "isotope": "17O", "quadrupole_coupling_size_MHz": 6.67, "highest_NQR_line_MHz": 1.85}, "N1": {"Vzz_1e21_V_per_m2": -2.79, "asymmetry": 0.59, "Vzz_axis": "towards a neighbouring H", "isotope": "14N", "quadrupole_coupling_size_MHz": 1.38, "highest_NQR_line_MHz": 1.23}, "N2": {"Vzz_1e21_V_per_m2": -10.0, "asymmetry": 0.38, "Vzz_axis": "at 58° to its shortest bond (to C)", "isotope": "14N", "quadrupole_coupling_size_MHz": 4.96, "highest_NQR_line_MHz": 4.2}}}, "structure": {"cell": {"a": 6.841, "b": 9.445, "c": 11.901, "alpha": 77.49, "beta": 73.59, "gamma": 74.05}, "sites": [["C", "2i", 0.0457, 0.1296, 0.2766], ["C", "2i", 0.0157, 0.7647, 0.4076], ["C", "2i", 0.0522, 0.5159, 0.3132], ["C", "2i", 0.1078, 0.3589, 0.7063], ["C", "2i", 0.1228, 0.2329, 0.6575], ["C", "2i", 0.1443, 0.1347, 0.065], ["C", "2i", 0.0657, 0.834, 0.9369], ["C", "2i", 0.1997, 0.118, 0.1718], ["C", "2i", 0.1871, 0.5196, 0.3788], ["C", "2i", 0.1659, 0.8398, 0.7243], ["C", "2i", 0.2035, 0.4553, 0.8587], ["C", "2i", 0.2537, 0.3572, 0.777], ["C", "2i", 0.2202, 0.8206, 0.8322], ["C", "2i", 0.3437, 0.4461, 0.9261], ["C", "2i", 0.4469, 0.2548, 0.7668], ["C", "2i", 0.4244, 0.7456, 0.1616], ["H", "2i", 0.012, 0.8596, 0.446], ["H", "2i", 0.0912, 0.1125, 0.3595], ["H", "2i", 0.0705, 0.4138, 0.28], ["H", "2i", 0.0566, 0.5377, 0.8719], ["H", "2i", 0.1107, 0.8182, 1.0198], ["H", "2i", 0.24, 0.1315, 0.6708], ["H", "2i", 0.2646, 0.1232, -0.0164], ["H", "2i", 0.2684, 0.6446, 0.4783], ["H", "2i", 0.3142, 0.4273, 0.3973], ["H", "2i", 0.3631, 0.0944, 0.1741], ["H", "2i", 0.3086, 0.5225, 0.9892], ["H", "2i", 0.274, 0.8247, 0.1686], ["H", "2i", 0.3819, 0.0752, 0.4302], ["H", "2i", 0.3836, 0.793, 0.8349], ["H", "2i", 0.5011, 0.1788, 0.702], ["P", "2i", 0.36, 0.8179, 0.5866], ["O", "2i", 0.2929, 0.9422, 0.4914], ["O", "2i", 0.3886, 0.6627, 0.5611], ["O", "2i", 0.432, 0.1696, 0.3871], ["N", "2i", 0.1656, 0.6423, 0.4245], ["N", "2i", 0.4726, 0.6529, 0.0826]], "relaxed_in": "r²SCAN+rVV10", "starting_structure": "a measured one from the Crystallography Open Database"}, "ground_state": {"method": "r²SCAN+rVV10", "program": "dft", "energy_above_hull_meV_per_atom": 192, "magnetic_order": "none"}, "notes_on_the_results": {"notes": ["By Löwdin's projections, N1's p orbital along the axis of Vzz holds 1.38 electrons, and the two across it 1.26 each on average; N2's p orbital along the axis of Vzz holds 1.62 electrons, and the two across it 1.13 each on average. These counts move charge from anions to cations, so they compare only between sites with like neighbours, and to about 0.03 electron. In our tests such counts followed large changes of a gradient, but not always those of about 10%.", "Where the asymmetry is near 1, Vzz's sign and axis say little.", "The remaining notes are on the crystal's structure and ground state.", "Its volume ends 7% smaller than in the measured structure from which it began. The calculation leaves out thermal and zero-point expansion."]}, "run_times": {"this_property": ["r²SCAN+rVV10 single point with electric field gradients (74 atoms, 72 k-points): 72 s on 16 vCPUs (Intel Xeon).", "r²SCAN+rVV10 single point (74 atoms, 72 k-points): 92 s on 16 vCPUs (Intel Xeon).", "Together these used 44 vCPU-minutes."]}}